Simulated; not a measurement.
{"material": "amorphous Zr₇₆Y₁₆La₈ oxide", "family": "amorphous high-κ oxides", "design": {"base": "Zr", "second": "La", "second_percent": 8, "third": "Y", "third_percent": 16, "fourth": null, "fourth_percent": 0, "nitrogen": 0}, "nominal_atomic_percent": {"La": 2.78, "O": 65.28, "Y": 5.56, "Zr": 26.39}, "method": "One cell of this glass, which learned potentials quenched from the melt and DFT then relaxed. One cell's values scatter about the glass's. Springs kept the hot anions from pairing. So fast a quench leaves more disorder than a real glass has, and the composition may really crystallise or unmix. VASP then calculated the cells in r²SCAN+rVV10 at one k-point, without spin. A cell counts as relaxed if no force is over 0.15 eV/Å. A learned potential proposes how the ions follow a strain or a field, and directions in which it slides are pinned. That can leave one cell's modulus a fifth too high. The moduli are Voigt's averages, an upper bound. Neighbours are counted within 1.32 times the cation's usual distance to its three nearest anions, and their means are over the cations. The mean bond length averages each kind of bond's median. The formation energy is from the elements' crystals and molecules, whose runs had their own cutoff and k-meshes, with no correction. The electrons' responses are plain r²SCAN's. The spectrum is of independent electrons on a finer mesh, with the empty bands raised by HSE06's shift. Tauc's line is fitted where α is 30,000 to 200,000 per cm, and no gap is given where it ends well below the cells' lowest transitions. The index is at 633 nm, from ε∞ in a finite field, with that spectrum's dispersion.", "check_against_measurements": {"summary": "Against measurements on dense films and bulk glasses of oxides and oxynitrides, this method's mean error, and its root-mean-square error in a change, were: density 1% low and 5% (45 cases); Young's modulus 18% low and 21% (29 cases); index 1% high and 3% (34 cases); dielectric constant κ 3% low and 37% (76 cases); Tauc gap 13% low and 23% (31 cases, and 1 with no value). Over amorphous materials of all sorts, they were 1% high and 2% for 50 bond lengths, and 1% high and 13% for 53 coordination numbers. No formation energy or thermal conductivity was compared.", "properties": {"density": {"bar": "met", "least_change_taken_as_resolved": "12%"}, "Young's modulus": {"bar": "missed, with an error in a change of 21% (23% among films), against a bar of 11% and 64% for predicting no change", "least_change_taken_as_resolved": "26%"}, "refractive index": {"bar": "missed, with an error in a change of 4.1% among films, against a bar of 3.5% and 19% for predicting no change", "least_change_taken_as_resolved": "7%"}, "dielectric constant κ": {"bar": "missed, with an error in a change of 37% (45% among films), against a bar of 15% and 90% for predicting no change", "least_change_taken_as_resolved": "57%"}, "Tauc gap": {"bar": "missed, with an error in a change of 23%, against a bar of 9% and 39% for predicting no change", "least_change_taken_as_resolved": "26%"}, "mean bond length": {"bar": "missed, with an error in a change of 2.7% among films, against a bar of 2% and 22% for predicting no change", "least_change_taken_as_resolved": "4%"}, "mean coordination number": {"bar": "missed, with an error in a change of 13% (15% among films), against a bar of 10% and 69% for predicting no change", "least_change_taken_as_resolved": "17%"}}}, "known_limit": "In the comparison with measurements, five of nine films with much La or Zr had a calculated κ of 1.6 to 1.8 times the measured one, though two of LaLuO₃ had a third too little. So a rise in κ that comes from adding either may not be real.", "atoms_in_the_cell": {"La": 3, "O": 64, "Y": 5, "Zr": 26}, "density_g_per_cm3": 5.567, "youngs_modulus_gpa": 135.541, "mean_coordination": 6.618, "mean_bond_length_angstrom": 2.199, "formation_energy_ev_per_atom": -3.717, "static_dielectric_constant": 23.427, "refractive_index": 2.149, "tauc_gap_ev": 5.122, "bulk_modulus_gpa": 118.045, "shear_modulus_gpa": 51.787, "electronic_dielectric_constant": 4.468, "hse06_gap_between_levels_at_gamma_ev": 5.046, "failures": [], "structure_from_the_learned_potential": {"cubic_cell_side_angstrom": 10.826, "positions_angstrom": {"La": [[5.727, 6.989, 5.031], [9.092, 9.484, 10.66], [3.511, 1.6, 2.334]], "O": [[6.217, 8.729, 10.402], [8.354, 0.191, 1.425], [2.962, 0.541, 4.75], [0.937, 5.757, 4.134], [3.74, 3.274, 6.217], [8.113, 8.507, 1.821], [2.519, 3.996, 8.774], [7.888, 6.807, 6.239], [3.794, 8.845, 9.553], [5.588, 1.076, 5.235], [8.772, 4.97, 8.352], [0.358, 6.195, 7.947], [7.329, 2.968, 5.45], [5.175, 3.189, 3.167], [6.968, 5.678, 3.368], [5.68, 8.41, 2.832], [0.137, 10.357, 1.127], [9.706, 4.964, 2.369], [8.474, 2.644, 10.321], [4.182, 6.091, 3.384], [1.376, 5.171, 1.606], [2.395, 0.373, 9.82], [10.607, 1.973, 4.536], [2.804, 9.805, 7.029], [0.013, 10.322, 3.947], [8.323, 0.487, 3.998], [4.143, 5.266, 0.606], [5.775, 9.221, 7.487], [8.762, 7.995, 8.708], [7.311, 0.306, 9.739], [6.01, 0.641, 2.412], [1.872, 1.864, 7.774], [0.716, 0.179, 6.257], [6.344, 6.39, 0.964], [9.451, 9.146, 5.943], [3.149, 7.613, 0.947], [9.524, 4.737, 5.29], [8.05, 0.141, 7.062], [8.029, 2.682, 2.195], [9.856, 2.198, 7.125], [5.86, 4.83, 6.495], [0.919, 8.917, 9.161], [3.813, 8.828, 4.798], [0.002, 2.514, 1.947], [0.138, 4.436, 10.115], [1.656, 8.279, 3.174], [1.139, 8.005, 5.961], [5.784, 5.904, 9.064], [2.124, 3.061, 3.758], [7.273, 3.041, 7.982], [10.173, 0.375, 9.161], [9.645, 7.267, 3.392], [4.955, 1.012, 10.623], [5.022, 3.338, 8.76], [2.838, 2.86, 0.302], [3.284, 10.174, 1.954], [4.73, 0.886, 7.773], [6.696, 9.201, 5.072], [6.191, 3.507, 0.494], [3.191, 6.306, 9.302], [8.482, 5.365, 0.058], [10.379, 7.266, 0.476], [3.553, 6.294, 6.47], [1.154, 3.91, 5.893]], "Y": [[0.395, 3.875, 7.884], [2.006, 9.434, 0.252], [10.155, 6.936, 5.48], [2.899, 4.92, 4.796], [2.254, 7.731, 7.829]], "Zr": [[9.738, 3.722, 0.759], [0.051, 3.878, 3.847], [1.834, 1.971, 5.655], [8.598, 1.477, 8.512], [1.136, 10.76, 8.293], [5.412, 4.949, 2.104], [0.506, 6.819, 2.369], [7.943, 4.658, 6.502], [7.82, 8.822, 6.988], [2.337, 4.794, 10.762], [6.879, 1.513, 0.604], [4.656, 10.276, 6.053], [9.593, 0.428, 5.64], [9.847, 6.419, 9.418], [6.968, 4.343, 9.673], [4.829, 7.187, 10.493], [5.318, 10.153, 9.372], [5.58, 2.541, 6.701], [4.183, 5.059, 7.946], [1.694, 9.556, 4.939], [6.882, 2.132, 3.719], [8.192, 6.491, 1.973], [3.71, 8.368, 2.718], [10.088, 0.669, 2.505], [3.411, 2.097, 9.308], [7.123, 9.764, 3.012]]}}, "structure_relaxed_by_dft": {"cubic_cell_side_angstrom": 10.828, "positions_angstrom": {"La": [[5.713, 6.992, 5.055], [9.114, 9.49, 10.667], [3.507, 1.591, 2.338]], "O": [[6.243, 8.712, 10.364], [8.344, 0.202, 1.418], [2.965, 0.546, 4.767], [0.947, 5.763, 4.146], [3.748, 3.285, 6.234], [8.105, 8.518, 1.85], [2.533, 3.981, 8.785], [7.884, 6.811, 6.245], [3.797, 8.848, 9.576], [5.599, 1.086, 5.219], [8.775, 4.988, 8.356], [0.381, 6.183, 7.963], [7.328, 2.986, 5.433], [5.172, 3.209, 3.179], [6.975, 5.691, 3.374], [5.65, 8.431, 2.805], [0.146, 10.383, 1.139], [9.708, 4.962, 2.38], [8.461, 2.648, 10.3], [4.177, 6.107, 3.382], [1.387, 5.147, 1.636], [2.393, 0.377, 9.823], [10.593, 1.978, 4.528], [2.806, 9.806, 7.036], [0.012, 10.34, 3.947], [8.31, 0.492, 3.997], [4.147, 5.278, 0.615], [5.771, 9.205, 7.47], [8.786, 8.009, 8.711], [7.308, 0.302, 9.728], [5.998, 0.667, 2.4], [1.889, 1.85, 7.769], [0.708, 0.176, 6.255], [6.35, 6.405, 0.964], [9.445, 9.153, 5.938], [3.094, 7.6, 0.948], [9.549, 4.731, 5.3], [8.04, 0.145, 7.051], [8.072, 2.675, 2.19], [9.872, 2.196, 7.118], [5.866, 4.834, 6.5], [0.918, 8.918, 9.176], [3.806, 8.831, 4.8], [0.017, 2.515, 1.934], [0.143, 4.436, 10.135], [1.636, 8.278, 3.2], [1.126, 8.021, 5.982], [5.78, 5.905, 9.067], [2.125, 3.055, 3.764], [7.296, 3.049, 7.955], [10.173, 0.373, 9.163], [9.661, 7.264, 3.386], [4.958, 1.006, 10.614], [5.05, 3.335, 8.765], [2.857, 2.86, 0.314], [3.268, 10.164, 1.985], [4.749, 0.881, 7.762], [6.686, 9.2, 5.066], [6.205, 3.509, 0.506], [3.189, 6.3, 9.305], [8.482, 5.358, 0.061], [10.346, 7.264, 0.497], [3.559, 6.296, 6.468], [1.162, 3.91, 5.901]], "Y": [[0.404, 3.876, 7.899], [2.007, 9.452, 0.264], [10.161, 6.945, 5.47], [2.907, 4.911, 4.794], [2.254, 7.728, 7.837]], "Zr": [[9.714, 3.71, 0.77], [0.062, 3.884, 3.838], [1.814, 1.971, 5.66], [8.598, 1.468, 8.5], [1.135, 10.76, 8.292], [5.425, 4.959, 2.11], [0.516, 6.815, 2.364], [7.958, 4.66, 6.494], [7.822, 8.817, 6.999], [2.338, 4.793, 10.776], [6.877, 1.503, 0.587], [4.659, 10.294, 6.041], [9.59, 0.432, 5.632], [9.857, 6.416, 9.425], [6.967, 4.34, 9.663], [4.827, 7.181, 10.495], [5.33, 10.142, 9.359], [5.594, 2.55, 6.696], [4.185, 5.049, 7.942], [1.696, 9.56, 4.941], [6.879, 2.143, 3.713], [8.208, 6.499, 1.967], [3.688, 8.327, 2.731], [10.076, 0.692, 2.509], [3.425, 2.09, 9.316], [7.098, 9.771, 3.02]]}}, "run_times": ["melt and quench on the learned potential PET-MAD-S 1.6 (with VASP's single points, to correct its pressure), 6 runs (98 atoms): 3,653 to 5,943 s each on 4 vCPUs (Intel Xeon).", "r²SCAN+rVV10 relaxation in VASP, 6 runs (98 atoms): 468 to 2,687 s each on 16 vCPUs (AMD EPYC, Intel Xeon).", "r²SCAN response to a field in VASP, 4 runs (98 atoms): 1,773 to 4,096 s each on 16 vCPUs (AMD EPYC, Intel Xeon).", "r²SCAN+rVV10 force constants in VASP, 4 runs (98 atoms): 540 to 1,852 s each on 16 vCPUs (AMD EPYC, Intel Xeon).", "r²SCAN+rVV10 elastic constants in VASP, 6 runs (98 atoms): 884 to 1,646 s each on 16 vCPUs (AMD EPYC, Intel Xeon).", "HSE06 levels in VASP, 4 runs (98 atoms): 309 to 1,028 s each on 16 vCPUs (AMD EPYC).", "r²SCAN optical spectrum in VASP, 4 runs (98 atoms): 950 to 1,566 s each on 16 vCPUs (AMD EPYC)."]}